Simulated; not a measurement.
{"formula": "Zr3Zn3O", "space_group": "Fd-3m", "property": "relaxed structure and formation energy", "method": {"name": "r²SCAN", "program": "dft", "known_error": "On alloys and other crystals with few anions or none in our tests, it missed measured formation enthalpies by 0.05 eV per atom and volumes by 1.5% on average. Its competing phases and elements may have used one too. Put on one zero, their energies agreed within 0.13 meV per atom in nine of ten, but about one magnetic run in fifty ended in another state."}, "notes": ["A learned potential took the relaxation's first steps, and DFT finished it. No distortion of lower symmetry was looked for, except any that an order of spins or orbitals brings, so the crystal may be unstable against one.", "The hull is built from a list of measured and predicted phases of these elements, in the same method. Most of those were relaxed by a learned potential and then loosely by DFT, which in a few left the potential's cell as it was.", "In our tests the cohesive energies of 22 transition metals missed by 0.4 eV per atom on average, and a compound carries its elements' errors in proportion.", "The states at the Fermi level are averaged over about 0.1 eV.", "A label such as Zn1 counts that element's sites, in the structure's order.", "The formation energy is relative to ω-Zr (lower in r²SCAN than its usual form), hcp Zn and O₂ molecules.", "Our list of phases has no other structure of this formula, so none was compared."], "caution": "Some of these results are doubtful; see the notes after them.", "structure": {"origin_choice": 2, "cell": {"a": 12.08}, "sites": [["Zr", "48f", 0.4379, 0.125, 0.125], ["Zn", "16c", 0, 0, 0], ["Zn", "32e", 0.206, 0.206, 0.206], ["O", "16d", 0.5, 0.5, 0.5]], "relaxed_in": "r²SCAN", "before_relaxation": {"source": "a calculated one from the Alexandria database", "space_group": "Fd-3m", "origin_choice": 2, "cell": {"a": 12.194}, "sites": [["Zr", "48f", 0.4391, 0.125, 0.125], ["Zn", "16c", 0, 0, 0], ["Zn", "32e", 0.2069, 0.2069, 0.2069], ["O", "16d", 0.5, 0.5, 0.5]]}}, "values": {"formation_energy_eV_per_atom": -1.071, "energy_above_hull_meV_per_atom": 14, "cohesive_energy_eV_per_atom": 4.55, "band_gap_eV": 0.0, "states_at_fermi_level_per_eV_per_atom": 0.6, "unenhanced_sommerfeld_coefficient_mJ_per_K2_per_mol_of_atoms": 1.4, "density_g_per_cm3": 7.32, "volume_Å3_per_atom": 15.74, "magnetic_order": "ferromagnetic", "kind_of_order_is_decided_in_this_method": false, "net_moment_μB_per_formula_unit": 0.32, "dimensions_of_bonding": 3, "is_polar": false, "nearest_neighbours_Å": {"Zr–O": 2.26, "Zn–Zn": 2.6}, "neighbours": {"Zr": "2 O at 2.26 Å (141° apart), 6 Zn (2 at 2.89 and 4 at 3.12 Å) and 8 Zr (4 at 3.20 and 4 at 3.21 Å)", "Zn1": "6 Zn at 2.60 Å and 6 Zr at 3.12 Å [icosahedron]", "Zn2": "6 Zn (3 at 2.60 and 3 at 2.77 Å) and 6 Zr (3 at 2.89 and 3 at 3.12 Å) [icosahedron]", "O": "6 Zr at 2.26 Å [OZr₆ octahedron]"}, "lowest_mixture_of_other_formulas": [{"formula": "ZrZn2", "space_group": "Fd-3m", "share_of_atoms": 0.571, "formation_energy_eV_per_atom": -0.374, "structure_is_from": "the Materials Project"}, {"formula": "Zr3ZnO", "space_group": "Cmcm", "share_of_atoms": 0.238, "formation_energy_eV_per_atom": -1.332, "structure_is_from": "OQMD"}, {"formula": "ZrO", "space_group": "P-62m", "share_of_atoms": 0.191, "formation_energy_eV_per_atom": -2.905, "structure_is_by_analogy": true}], "energy_above_that_mixture_meV_per_atom": 14}, "notes_on_the_results": {"notes": ["Its moments are too faint for the states to be ranked, so the kind of order isn't decided.", "The relaxed crystal is itself among the listed phases, one from Alexandria.", "DFT often gives a metal weak moments that the real one lacks, so this one's may not be real."]}, "run_times": {"relaxation_and_ground_state": ["The learned potential PET-MAD, first guess at the structure, which DFT may not use (28 atoms): 16 s on 4 vCPUs (AMD EPYC).", "r²SCAN single point (28 atoms, 3×3×3 k-mesh, spin-polarised): 12 s on 16 vCPUs (AMD EPYC).", "r²SCAN single point, 9 runs (28 atoms): from 16 s to 3.0 min (both of those: 4×4×4 k-mesh, spin-polarised, light settings) on 4 vCPUs, summing to 8.7 min.", "r²SCAN single point (56 atoms, 32 k-points, spin-polarised, light settings): 5 s on one H100 GPU.", "r²SCAN relaxation (28 atoms, 5×5×5 k-mesh, spin-polarised, 4 steps): 4 s on one H100 GPU.", "r²SCAN single point with band energies (28 atoms, 6×6×6 k-mesh, bands at 29 k-points, spin-polarised): 34 s on 16 vCPUs (AMD EPYC).", "Together these used 48 vCPU-minutes and 9 s of an H100."]}}